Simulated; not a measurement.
{"formula": "BaTi8O16", "space_group": "P-1", "property": "surface energy and band edges", "of": {"face": "(0 1 0)", "termination": "half a plane of Ba, with 2 O at 0.28 Å beneath it as cut"}, "method": {"name": "r²SCAN+U (U = 1.4 eV on Ti) on a slab, with HSE06 for the band edges that are marked so", "program": "dft", "known_error": "Magnets with a gap are untested, and on ten faces of other crystals ionisation energies were on average 0.8 eV too low in r²SCAN and 0.4 eV off in HSE06, and up to 1.7 and 1.1 too low. No slab in those tests had a U."}, "notes": ["The slab was started in the crystal's magnetic order, and no other was tried at the face.", "The moments are sizes, for each element's outermost atoms, however deep those lie. Each is within a sphere whose radius is about 0.4 of its atom's shortest bond, so a change in that bond at the face changes the value by that alone.", "The cut leaves half of one plane on each side, and a face that ends in a whole plane can have very different values.", "The cut breaks 11.5 Ba–O (2.89 to 3.18 Å) and 9.2 Ti–O (2.01 to 2.08 Å) bonds per nm², for the two new faces together.", "The slab is bare and stoichiometric. A learned potential (PET-OMat) chose its cut and starting positions, from which r²SCAN+U relaxed it, with its middle held. A reconstruction may have been missed.", "The remaining notes are on the crystal's structure and ground state.", "r²SCAN+U can choose the wrong magnetic order, or give one to a crystal that really has none.", "A U can give moments to a compound with one d electron that really has none, as it does the metal SrVO₃, and VO₂, whose ions really pair."], "caution": "Some of these results are doubtful; see the notes after them.", "values": {"surface_energy_J_per_m2": 0.81, "ionisation_energy_eV": 3.55, "electron_affinity_eV": 2.95, "ionisation_energy_hse06_eV": 3.92, "electron_affinity_hse06_eV": 2.67, "gap_at_face_eV": 0.61, "tensile_surface_stress_averaged_over_directions_N_per_m": 0.9, "outer_atoms_move_out_from_slab_middle_A": {"Ba": -0.48}, "moment_within_spheres_of_topmost_atoms_μB": {"Ti": 0.01}, "their_moment_within_spheres_in_the_crystal_μB": {"Ti": 0.02}}, "structure": {"cell": {"a": 5.961, "b": 7.241, "c": 7.427, "alpha": 89.74, "beta": 78.45, "gamma": 78.26}, "sites": [["Ba", "1a", 0, 0, 0], ["Ti", "2i", 0.0716, 0.5082, 0.1797], ["Ti", "2i", 0.17, 0.808, 0.5109], ["Ti", "2i", 0.3415, 0.1812, 0.4618], ["Ti", "2i", 0.4178, 0.4886, 0.8203], ["O", "2i", 0.0258, 0.2996, 0.6168], ["O", "2i", 0.1482, 0.0382, 0.3587], ["O", "2i", 0.1517, 0.6478, 0.7161], ["O", "2i", 0.1612, 0.3508, 0.9505], ["O", "2i", 0.3135, 0.6408, 0.0531], ["O", "2i", 0.3288, 0.3662, 0.2882], ["O", "2i", 0.3478, 0.9585, 0.6391], ["O", "2i", 0.4812, 0.6964, 0.3904]], "relaxed_in": "r²SCAN+U (U = 1.4 eV on Ti)", "starting_structure": "a calculated one from the Alexandria database", "slab": {"atoms": 150, "thickness_A": 21.3, "surface_cell": {"a": 7.43, "b": 11.92, "gamma": 78.4}}}, "ground_state": {"method": "r²SCAN+U", "program": "dft", "energy_above_hull_meV_per_atom": 3, "magnetic_order": "antiferromagnetic"}, "notes_on_the_results": {"notes": ["In HSE06 the crystal and the slab may have their open shells in different states, so its band edges are less sure.", "The surface stress isn't converged with thickness: a thinner slab gives 1.3 N/m.", "In the slab's middle, the orbitals that have a U started from the crystal's own filling. Near its faces they went on from a thinner slab's, which had started from that too. The free atoms were slightly shaken. Some or all of the outer Ti ions ended in another filling than the crystal's. The outer ions' other fillings weren't searched, and one may lie lower.", "Another cut of this face gives 0.87 J/m², as the mean of its two sides."]}, "run_times": {"this_property": ["The learned potential PET-OMat, first guess at the structure, which DFT may not use (50 atoms): 58 s on 4 vCPUs (AMD EPYC).", "The learned potential PET-OMat, screening and relaxations of candidate slabs, 7 runs: from 8 s (at most 96 atoms) to 19 min (at most 200 atoms, 14 faces) on 16 vCPUs, summing to 37 min.", "r²SCAN+U relaxation in a fixed cell, 2 runs (spin-polarised, cell with vacuum): 17 min (100 atoms, 8 k-points, 27 steps) and 57 min (200 atoms, 4 k-points, 20 steps) on 32 vCPUs.", "r²SCAN+U relaxation in a fixed cell, 8 runs (spin-polarised): from 4.5 min (50 atoms, 60 k-points, 8 steps) to 19 min (100 atoms, 8 k-points, cell with vacuum, 11 steps) on 16 vCPUs (AMD EPYC), summing to 83 min.", "r²SCAN+U single point, 14 runs (spin-polarised): from 35 s (50 atoms, 60 k-points) to 38 min (150 atoms, 12 k-points, cell with vacuum) on 16 vCPUs (AMD EPYC), summing to 2.0 h.", "r²SCAN+U single point with band energies, 4 runs (spin-polarised): from 18 s (50 atoms, 18 k-points, bands at 1 k-point) to 14 min (150 atoms, 12 k-points, bands at 17 k-points, cell with vacuum) on 16 vCPUs (AMD EPYC), summing to 27 min.", "HSE06 single point with band energies (50 atoms, 18 k-points, bands at 3 k-points, spin-polarised): 2.4 min on 32 vCPUs (AMD EPYC).", "HSE06 single point, with its SCF unconverged (100 atoms, 6 k-points, spin-polarised, cell with vacuum): 24 min on 32 vCPUs (AMD EPYC).", "HSE06 single point, unfinished (100 atoms, 6 k-points, spin-polarised, cell with vacuum): 20 h on 32 vCPUs (AMD EPYC).", "HSE06 single point (100 atoms, 6 k-points, spin-polarised, cell with vacuum): 5.3 h on 32 vCPUs (Intel Xeon).", "Together these used 934 vCPU-hours.", "These runs were for 5 cuts of its faces together."]}}